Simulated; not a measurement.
{"subject": "Diffusion of one Mo adatom at an A step (with a square microfacet) of Pd(111)", "series": ["Adatoms at an A step (with a square microfacet) of Pd(111), in which the adatom changes", "Mo adatoms at an A step (with a square microfacet) of metals' close-packed faces, in which the substrate's metal changes"], "substrate": "The cell has Pd₈₀ and one adatom, in 10.96 × 11.30 Å at 90°, and is 24.4 Å high. It was cut from the fcc crystal (a = 3.875 Å in PBEsol), with close-packed rows along x, and its lowest 40 atoms are held. The slab is the vicinal (3 2 2) face, whose straight steps have no kinks and lie only four or five rows apart. The clean slab was relaxed in each semilocal method, also from one random shake, which found nothing lower by over 0.02 eV. No other reconstruction was tried, whatever the real face does.", "method": {"PBEsol": "Plane-wave PAW in the DFT code, with a cutoff of 420 eV (the middle of a smooth one), 3 × 3 k-points centred on Γ, Gaussian smearing of 0.15 eV extrapolated to zero, and a dipole correction. Spin is collinear, with a free moment. Each site and saddle is converged to 0.03 eV/Å on DFT's own forces, and each saddle's DFT curvature along its path is negative or nearly zero, unless a doubt says otherwise. Forces had an SCF tolerance of 1e-6 eV an atom, which is looser than the default. Each energy had the default, and the program's search for lower electronic states. In a magnetic slab that search keeps the order of the slab's moments.", "r²SCAN+rVV10": "Converged in the same way at its own lattice constant (+0.4%), with a cutoff of 450 eV. Its points began at PBEsol's, and it had no search of its own for other sites or paths.", "RPBE": "Converged in the same way at its own lattice constant (+2.7%), with a cutoff of 420 eV. Its points began at PBEsol's, and it had no search of its own for other sites or paths.", "search": "The learned potential PET-MAD-S v1.6.0 and then PET-OMat-S v1.0.0, corrected to this case's 34 PBEsol points, proposed the structures. From 19 unlike places it found 6 sites and traced 6 paths between sites, and 1 exchange with one surface atom, of which DFT followed the lowest if it came within about 0.6 eV of the hops. Every energy here is DFT's, but which sites a saddle joins, and the stability of each point in other directions, rest on that corrected potential.", "left_out": "The energies have no zero-point or thermal part, and no spin–orbit coupling. The cell is neutral, and the surface has no defects but those named."}, "known_errors": ["Against 5 measured barriers along steps, r²SCAN+rVV10's median error is 35% (0.27 eV), and against 10 measured Ehrlich–Schwoebel barriers it is 0.15 eV (120% of their mean size), with 0.68 eV the worst. PBEsol's are 39% and 136%, and RPBE's 30% and 98%. Always guessing the median measured value would err by 18% and 0.05 eV (44%), so both miss our marks. It was noticed afterwards that one measured descent probably counts from a trap at the step's brink. Counted so, r²SCAN+rVV10's median error falls to 0.10 eV (85%), which still misses. Real steps have kinks, at which descent can be easier. On flat faces, mostly of metals, r²SCAN+rVV10's barriers have a median error of 26% against 87 measurements, which misses our mark of 20%.", "Against 26 measured adsorption energies of metal atoms, nearly all on metals, r²SCAN+rVV10's median error is 26% (0.53 eV; always guessing the measured median gives 15%), and it binds too strongly in 21. That misses our mark of 10%.", "A harder search from other starts, begun on another potential, was made for 7 random cases of this sort (1 slower one had not ended, and may do worse). It changed none of 27 barriers by over 0.03 eV, and 1 more had a value in only one of the searches. Rearranged structures are only met by chance, and it met one over 0.1 eV below the usual search's lowest in none of those cases.", "In 4 random cases at steps, one more layer with a finer k-mesh and more vacuum changed barriers by a mean of 0.02 eV (4% of their mean size) and at most 0.05 eV, and adsorption energies by a mean of 0.01 eV (1% or less of their mean size) and at most 0.01 eV. It changed one case's Ehrlich–Schwoebel barriers by more, from +0.09 to -0.06 eV by a hop, and from -0.07 to -0.16 by exchange. Wider terraces weren't tried. "], "meanings": "An adsorption energy is from the clean slab and the free atom, and is negative where the atom binds. The terrace's hop runs along the step, between the first and second rows behind the edge's own. A barrier for descending counts from the lowest site at the brink, or from the terrace's if the brink has none. An Ehrlich–Schwoebel barrier is the descent's saddle less that of the terrace's hop. In an exchange the adatom takes the place of an atom of the edge, and pushes it out to the step's foot. Exchange on the terrace and along the foot isn't covered, though on some (100) faces it is the terrace's easier move.", "doubts": ["Some of these results are doubtful; see the notes after them."], "energies_eV": {"barrier for hopping on the terrace": {"PBEsol": 0.058, "r²SCAN+rVV10": 0.058, "RPBE": 0.078}, "barrier for hopping along the step's foot": {"PBEsol": 0.883, "r²SCAN+rVV10": 0.746, "RPBE": 0.796}, "barrier for descending by a hop": {"PBEsol": 1.259, "r²SCAN+rVV10": 0.791, "RPBE": 0.979}, "Ehrlich–Schwoebel barrier, by a hop": {"PBEsol": 1.202, "r²SCAN+rVV10": 0.733, "RPBE": 0.901}, "barrier for descending by exchange": {"PBEsol": 0.296, "r²SCAN+rVV10": 0.161, "RPBE": 0.288}, "Ehrlich–Schwoebel barrier, by exchange": {"PBEsol": 0.239, "r²SCAN+rVV10": 0.103, "RPBE": 0.21}, "energy at the step's foot, from the terrace": {"PBEsol": -1.541, "r²SCAN+rVV10": -1.527, "RPBE": -1.297}, "adsorption energy at the step's foot": {"PBEsol": -6.186, "r²SCAN+rVV10": -4.936, "RPBE": -4.596}, "adsorption energy in the rearranged structure": {"PBEsol": -7.232}}, "agreement_between_methods": ["The barrier for hopping along the step's foot spans 0.137 eV among these 3 methods, or 17% of their mean size.", "The adsorption energy at the step's foot spans 1.590 eV among these 3 methods, or 30% of their mean size.", "Of descent by a hop and descent by exchange, descent by exchange is lower in PBEsol, r²SCAN+rVV10 and RPBE.", "They agree on the sign of each energy that more than one of them gives."], "rates_per_second": {"about": "At 25, 100, 250 and 400 °C, for crossing one copy of that saddle from the site that its barrier counts from, by transition-state theory with no tunnelling or recrossing. Every method takes PBEsol's prefactors, which treat the adatom alone, on a held slab, as a quantum harmonic oscillator. The prefactors haven't been checked against measurements, and an error of 0.1 eV in a barrier changes a rate 49-fold at 25 °C and 5.6-fold at 400 °C.", "hopping on the terrace": {"prefactor": "4.4e12, 4.4e12, 4.4e12, 4.4e12 (assumed to be that for hopping along the step's foot, so these rates may be tenfold off or more)", "note": "The barrier is under 3 kT from 25 °C in PBEsol and r²SCAN+rVV10, and from 100 °C in RPBE. The motion is then no longer by separate hops, and the rate is only a scale.", "PBEsol": "4.6e11, 7.3e11, 1.2e12, 1.6e12", "r²SCAN+rVV10": "4.6e11, 7.3e11, 1.2e12, 1.6e12", "RPBE": "2.1e11, 3.9e11, 7.8e11, 1.1e12", "fastest_over_slowest": "2.2, 1.9, 1.6, 1.4"}, "hopping along the step's foot": {"prefactor": "4.4e12, 4.4e12, 4.4e12, 4.4e12 (from vibrations of 4.9, 5.0 and 5.6 THz at the site, and 5.0 and 6.3 THz across the saddle)", "PBEsol": "5.3e-3, 5.2e0, 1.4e4, 1.1e6", "r²SCAN+rVV10": "1.1e0, 3.7e2, 2.9e5, 1.1e7", "RPBE": "1.6e-1, 7.8e1, 9.4e4, 4.8e6", "fastest_over_slowest": "2.1e2, 71, 21, 11"}, "descending by a hop": {"prefactor": "4.7e12, 4.6e12, 4.6e12, 4.5e12 (from vibrations of 3.1, 6.2 and 6.4 THz at the site, and 5.1 and 5.3 THz across the saddle)", "PBEsol": "2.4e-9, 4.6e-5, 3.4e0, 1.7e3", "r²SCAN+rVV10": "2.0e-1, 9.6e1, 1.1e5, 5.4e6", "RPBE": "1.3e-4, 2.8e-1, 1.7e3, 2.1e5", "fastest_over_slowest": "8.1e7, 2.1e6, 3.2e4, 3.2e3"}, "descending by exchange": {"prefactor": "4.4e12, 4.4e12, 4.4e12, 4.4e12 (assumed to be that for hopping along the step's foot, so these rates may be tenfold off or more)", "note": "The barrier is under 3 kT from 400 °C in r²SCAN+rVV10. The motion is then no longer by separate hops, and the rate is only a scale.", "PBEsol": "4.4e7, 4.4e8, 6.2e9, 2.7e10", "r²SCAN+rVV10": "8.4e9, 3.0e10, 1.2e11, 2.7e11", "RPBE": "6.0e7, 5.7e8, 7.4e9, 3.1e10", "fastest_over_slowest": "1.9e2, 67, 20, 10"}}, "sites_and_saddles_in_PBEsol": {"terrace site": {"nearest_neighbours_A": "1 Pd at 2.26, 1 Pd at 2.27, 1 Pd at 2.47, 1 Pd at 2.55", "distance_beyond_the_edge's_row_A": -3.38, "height_over_the_edge's_row_A": 1.47, "most_displaced_atom_of_the_slab": "Pd, by 0.51 Å", "adatom's_Bader_charge_e": 0.85, "adatom's_Hirshfeld_moment_muB": 0.0, "change_in_the_work_function_eV": -0.57, "atoms_around_the_adatom_A": "Mo 0.00 0.00 0.00; Pd -0.97 -1.72 -1.10; Pd 0.83 1.22 -1.72; Pd 1.90 -1.26 -0.96; Pd -1.94 0.88 -1.39; Pd 0.63 -1.03 -3.40; Pd 0.65 -3.73 -0.74; Pd -0.68 3.31 -2.04; Pd 3.48 1.01 -1.59; Pd -3.56 -1.40 -1.12; Pd -2.09 -1.06 -3.47"}, "saddle on the terrace": {"energy_over_the_terrace_site_eV": 0.058, "nearest_neighbours_A": "1 Pd at 2.26, 1 Pd at 2.27, 1 Pd at 2.34", "distance_beyond_the_edge's_row_A": -3.63, "height_over_the_edge's_row_A": 1.45, "most_displaced_atom_of_the_slab": "Pd, by 0.47 Å", "adatom's_Bader_charge_e": 0.85, "adatom's_Hirshfeld_moment_muB": 0.0, "change_in_the_work_function_eV": -0.55, "adatom's_rough_share_of_the_motion_along_the_path": 0.44, "atoms_around_the_adatom_A": "Mo 0.00 0.00 0.00; Pd -0.40 -1.98 -1.00; Pd 1.32 0.90 -1.60; Pd -1.71 0.75 -1.42; Pd 2.33 -1.51 -0.94; Pd -3.04 -1.62 -1.05; Pd -0.25 3.02 -1.96; Pd 1.08 -1.28 -3.35; Pd -1.63 -1.30 -3.38; Pd -0.26 1.02 -3.85"}, "saddle of the descent by a hop": {"energy_over_the_terrace_site_eV": 1.259, "nearest_neighbours_A": "2 Pd at 2.28", "distance_beyond_the_edge's_row_A": 0.79, "height_over_the_edge's_row_A": 1.44, "most_displaced_atom_of_the_slab": "Pd, by 0.25 Å", "adatom's_Bader_charge_e": 0.68, "adatom's_Hirshfeld_moment_muB": -2.44, "cell's_moment_muB": 1.15, "change_in_the_work_function_eV": -0.65, "adatom's_rough_share_of_the_motion_along_the_path": 0.92, "atoms_around_the_adatom_A": "Mo 0.00 0.00 0.00; Pd -1.62 0.45 -1.54; Pd 1.62 0.45 -1.54; Pd 0.00 2.68 -1.87; Pd 0.00 0.67 -3.74; Pd -1.38 -1.65 -3.21; Pd 1.37 -1.65 -3.21"}, "saddle of the descent by exchange": {"energy_over_the_terrace_site_eV": 0.296, "nearest_neighbours_A": "2 Pd at 2.27, 1 Pd at 2.39", "distance_beyond_the_edge's_row_A": -1.88, "height_over_the_edge's_row_A": 1.56, "most_displaced_atom_of_the_slab": "Pd, by 0.26 Å", "adatom's_Bader_charge_e": 0.81, "adatom's_Hirshfeld_moment_muB": -0.24, "cell's_moment_muB": 0.48, "change_in_the_work_function_eV": -0.63, "adatom's_rough_share_of_the_motion_along_the_path": 0.6, "atoms_around_the_adatom_A": "Mo 0.00 0.00 0.00; Pd 1.63 0.15 -1.57; Pd -1.63 0.15 -1.57; Pd 0.00 -2.16 -1.01; Pd 0.00 2.32 -1.81; Pd -2.77 -2.21 -1.11; Pd 2.77 -2.21 -1.11; Pd 0.00 0.39 -3.81; Pd 1.36 -1.96 -3.40; Pd -1.36 -1.96 -3.40"}, "site at the step's foot": {"energy_over_the_terrace_site_eV": -1.541, "nearest_neighbours_A": "2 Pd at 2.38, 2 Pd at 2.46, 1 Pd at 2.50", "distance_beyond_the_edge's_row_A": 2.16, "height_over_the_edge's_row_A": -0.31, "most_displaced_atom_of_the_slab": "Pd, by 0.21 Å", "adatom's_Bader_charge_e": 0.93, "adatom's_Hirshfeld_moment_muB": 0.0, "change_in_the_work_function_eV": -0.25, "atoms_around_the_adatom_A": "Mo 0.00 0.00 0.00; Pd -1.48 0.05 -1.87; Pd 1.48 0.05 -1.87; Pd -1.39 2.04 -0.03; Pd 1.39 2.04 -0.03; Pd 0.00 -2.20 -1.18; Pd 0.00 2.40 -2.38; Pd 2.76 -2.28 -1.37; Pd -2.76 -2.28 -1.37"}, "saddle along the step's foot": {"energy_over_the_terrace_site_eV": -0.658, "nearest_neighbours_A": "1 Pd at 2.27, 2 Pd at 2.43, 1 Pd at 2.47", "distance_beyond_the_edge's_row_A": 2.81, "height_over_the_edge's_row_A": -0.51, "most_displaced_atom_of_the_slab": "Pd, by 0.41 Å", "adatom's_Bader_charge_e": 0.91, "adatom's_Hirshfeld_moment_muB": 0.0, "change_in_the_work_function_eV": -0.24, "adatom's_rough_share_of_the_motion_along_the_path": 0.6, "atoms_around_the_adatom_A": "Mo 0.00 0.00 0.00; Pd 0.00 0.81 -2.12; Pd 1.40 -1.62 -1.15; Pd -1.40 -1.62 -1.15; Pd 0.00 2.47 0.04; Pd 2.72 0.69 -1.66; Pd -2.72 0.69 -1.66; Pd 2.74 2.77 0.00; Pd -2.74 2.77 0.00; Pd 0.00 -1.28 -3.69; Pd 0.00 -3.96 -0.83; Pd 1.39 3.09 -2.31; Pd -1.39 3.09 -2.31"}, "rearranged structure": {"energy_over_the_terrace_site_eV": -2.587, "nearest_neighbours_A": "1 Pd at 2.35, 1 Pd at 2.50, 1 Pd at 2.51, 1 Pd at 2.60, 1 Pd at 2.61, 1 Pd at 2.62, 1 Pd at 2.67, 1 Pd at 2.68, 1 Pd at 2.70", "distance_beyond_the_edge's_row_A": -2.37, "height_over_the_edge's_row_A": -0.18, "most_displaced_atom_of_the_slab": "Pd, by 2.11 Å, with its neighbours 1 Mo at 2.35, 1 Pd at 2.65 Å", "adatom's_Bader_charge_e": 1.13, "adatom's_Hirshfeld_moment_muB": 0.0, "change_in_the_work_function_eV": -0.3, "atoms_around_the_adatom_A": "Mo 0.00 0.00 0.00; Pd -0.43 -0.50 2.26; Pd -1.39 0.28 -2.06; Pd 1.38 0.28 -2.08; Pd -0.02 -2.06 -1.59; Pd 1.31 2.25 -0.14; Pd -1.35 2.24 -0.12; Pd 1.29 -2.21 0.75; Pd 2.66 0.01 0.32; Pd -2.67 -0.02 0.36; Pd -1.42 -2.37 0.67; Pd -0.02 2.61 -2.53; Pd 2.71 -2.08 -1.59; Pd -2.77 -2.08 -1.61"}}, "clean_surface": {"work_function_eV": {"PBEsol": 5.22, "r²SCAN+rVV10": 5.1, "RPBE": 4.89}, "largest_Hirshfeld_moment_of_an_atom_muB": {"PBEsol": 0.0, "r²SCAN+rVV10": 0.48, "RPBE": 0.37}}, "free_atom": {"moment_muB": {"PBEsol": 6.0, "r²SCAN+rVV10": 6.0, "RPBE": 6.0}}, "notes_on_the_results": {"doubts": ["The search met a structure in which the atom has gone beneath the surface, or displaced or reacted with its atoms, and which is 1.05 eV lower in PBEsol. So any barriers are those of a metastable adatom, and the barrier to that structure, which wasn't calculated, may be lower.", "The methods give the adatom unlike spins at its lowest site, with 0.0 μB in PBEsol, 1.5 μB in r²SCAN+rVV10 and 1.0 μB in RPBE.", "The clean slab is magnetic in r²SCAN+rVV10 (up to 0.48 μB on an atom) and RPBE (up to 0.37 μB on an atom), but not in PBEsol. That magnetism may be an error of the functional, which its values then carry."]}, "run_times": ["r²SCAN+rVV10 relaxation of a bulk metal in the DFT code (1 atoms): 9 s on 8 vCPUs (AMD EPYC).", "r²SCAN+rVV10 relaxation of a clean slab (80 atoms): 2,208 s on 16 vCPUs (AMD EPYC).", "PBEsol relaxation of a bulk metal in the DFT code (1 atoms): 7 s on 8 vCPUs (AMD EPYC).", "PBEsol relaxation of a clean slab, 2 runs (80 atoms): 190 to 697 s each on 16 vCPUs (Intel Xeon).", "search for sites and paths on the learned potential PET-MAD-S v1.6.0 (81 atoms): 460 s on 8 vCPUs (AMD EPYC).", "PBEsol single points that steer the search in the DFT code, 6 runs (81 atoms): 283 to 723 s each on 16 vCPUs (AMD EPYC, AMD EPYC 9755, Intel Xeon).", "search for sites and paths on the learned potential PET-OMat-S v1.0.0, corrected to the DFT points so far, 3 runs (81 atoms): 154 to 280 s each on 8 vCPUs (AMD EPYC, Intel Xeon).", "PBEsol points that settle a minimum, and its search for lower states, in the DFT code, 5 runs (81 atoms): 659 to 2,210 s each on 16 vCPUs (AMD EPYC, Intel Xeon).", "PBEsol points that settle a saddle, and its search for lower states, in the DFT code, 5 runs (81 atoms): 476 to 2,349 s each on 16 vCPUs (AMD EPYC, Intel Xeon).", "PBEsol single point of a clean slab, with the search for lower states, in the DFT code (80 atoms): 1,566 s on 16 vCPUs (Intel Xeon).", "PBEsol states of a free atom in the DFT code (1 atoms): 10 s on 8 vCPUs (AMD EPYC).", "PBEsol single points for the adatom's vibrations in the DFT code, 4 runs (81 atoms): 473 to 1,204 s each on 16 vCPUs (AMD EPYC 9755, Intel Xeon, Intel Xeon Platinum 8259CL).", "r²SCAN+rVV10 single point of a clean slab, with the search for lower states, in the DFT code (80 atoms): 817 s on 16 vCPUs (Intel Xeon 6975P-C).", "r²SCAN+rVV10 states of a free atom in the DFT code (1 atoms): 25 s on 8 vCPUs (AMD EPYC).", "r²SCAN+rVV10 points that settle a minimum, and its search for lower states, in the DFT code, 2 runs (81 atoms): 1,427 to 2,175 s each on 16 vCPUs (Intel Xeon).", "r²SCAN+rVV10 points that settle a saddle, and its search for lower states, in the DFT code, 5 runs (81 atoms): 1,026 to 2,030 s each on 16 vCPUs (AMD EPYC, Intel Xeon).", "RPBE relaxation of a bulk metal in the DFT code (1 atoms): 12 s on 8 vCPUs (AMD EPYC).", "RPBE relaxation of a clean slab, 2 runs (80 atoms): 157 to 721 s each on 16 vCPUs (AMD EPYC 9755).", "RPBE single point of a clean slab, with the search for lower states, in the DFT code (80 atoms): 716 s on 16 vCPUs (AMD EPYC 9755).", "RPBE states of a free atom in the DFT code (1 atoms): 9 s on 8 vCPUs (AMD EPYC).", "RPBE points that settle a minimum, and its search for lower states, in the DFT code, 2 runs (81 atoms): 528 to 791 s each on 16 vCPUs (AMD EPYC, Intel Xeon).", "RPBE points that settle a saddle, and its search for lower states, in the DFT code, 5 runs (81 atoms): 774 to 1,879 s each on 16 vCPUs (AMD EPYC, Intel Xeon)."]}